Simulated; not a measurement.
{"step": "H2* + Br* → HBr* + H*", "face": "Mo(111)", "about": "Part of a network of reactions for the thermal atomic layer deposition of Mo on itself. The slab was cut from the crystal at rev-vdW-DF2's lattice (a = 3.149 Å), and is 9.7 Å thick, with its lowest 50% of atoms held. In rev-vdW-DF2 its surface energy is 8% above that of the lowest face that was tried, (110). In rev-vdW-DF2's tests of this slab with Cl, CO and an adatom, a finer k-mesh than the energies' moved an energy of adsorption by up to 0.03 eV (1.5%), a wider cell (where the site was the same) by 0.010 eV (0.6%), and more held layers by 0.06 eV (3.7%), where the percentages are of those energies' mean size.", "method": "Plane-wave PAW DFT in our DFT code. rev-vdW-DF2 made the structures and vibrations, from starts that learned potentials proposed, and r²SCAN+rVV10, optB88-vdW and RPBE are single points on those structures. optB88-vdW is close kin to rev-vdW-DF2, so their agreement shows little, and RPBE has no dispersion, so it binds large fragments too weakly. A star marks what is adsorbed. Each fragment is alone in its cell on a clean face, where a film that grows is crowded and rough. Energies are electronic, with no zero-point energy unless they say so. The slab is Mo84, with its lowest 42 atoms held, in a cell of 1.20 nm² by 25 Å, with a dipole correction. Its k-mesh is 2×2 shifted for structures and 3×3 shifted for energies, which are extrapolated from a Gaussian smearing of 0.2 eV. Each energy had a search for lower electronic states. rev-vdW-DF2's also tested for a magnet, and the other methods have spin only where it found one. Reactants and products are each at their lowest found, and apart, from runs that aren't among those timed here. For a metal complex that any cycle doses, a whole silane, H2, O2, O3 and N2O, that is only among the forms in which it lands from the gas.", "search": "The learned potential PET-MAD began 36 scans and 80 guesses with the bonds half made, and refined the lowest.", "known_errors": ["Against 9 binding energies of H, O and small molecules on Ru, Rh and Ir, derived from measurements, the mean absolute error was 0.33 eV (29% of the mean size) in rev-vdW-DF2, 0.49 (43%) in r²SCAN+rVV10, 0.33 (29%) in optB88-vdW and 0.29 (25%) in RPBE. In rev-vdW-DF2, all of them were too strong. RPBE's error is mostly that of NH₃ and two alkanes, which it binds too weakly or not at all. In rev-vdW-DF2, 7 differences between them of over 0.2 eV (0.61 on average) were 25% off, and 100% had the right sign. So rev-vdW-DF2 missed our pass mark (0.2 eV and 25%, with differences under 50% off and 85% right in sign). Trends between faces are barely tested. No measured case had a halogen, a precursor or a large ligand, or was on Mo or a compound.", "A random 162 steps were searched again on PET-MAD alone, about three times as hard and from another seed. In rev-vdW-DF2 its top was over 0.1 eV lower (about 14% of a typical barrier) in 24, and that much higher in 11. Only 10 of the lower ones were converged saddles that lead to the products, and those were at most 0.5 eV lower.", "As a test of the program alone, VASP made r²SCAN+rVV10 single points on the same structures for 1099 steps of smaller fragments without spin. Its barriers differed from our DFT code's by a mean 0.004 eV (0.6% of their mean size), and by at most 0.03."], "outcome": "Its barrier is unknown, which doesn't show that the step is slow. The search with the potential found no path from these reactants to these products.", "reaction_energy_eV": {"rev-vdW-DF2": 1.59, "r²SCAN+rVV10": 1.73, "optB88-vdW": 1.6, "RPBE": 1.46, "range": "0.27 eV, 17% of their mean size (0.14 eV without RPBE)", "signs": "agree"}, "run_times": ["a search for a fragment's poses with the learned potential PET-MAD (86 atoms): 162 s on 16 vCPUs (AMD EPYC).", "a search for a step's saddles with the learned potential PET-MAD (87 atoms): 930 s on 16 vCPUs (Intel Xeon)."]}